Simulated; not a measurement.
{"material": "amorphous SiO₂/largely crystalline HfO₂ with an oxide layer of 75% Sr and 25% Sn", "family": "dipole layers between amorphous silica and largely crystalline hafnia", "design": {"dopant": "Sr", "codopant": "Sn", "share": 25}, "added_cations_1e14_per_cm2": {"Sn": 1.81, "Sr": 5.44}, "method": "Learned potentials made this structure. NEP89 quenched the two films, and PET-MAD relaxed them, and then, with every mass set to 25 u, melted the middle of the stack at 5000 K, held it at 3200 K for 4.5 ps, cooled it to 1400 K in 9 ps and then to 100 K, and relaxed it. r²SCAN at 500 eV (PAW, Γ point, dipole correction) then relaxed it for up to 12 steps, towards 0.12 eV/Å. Atoms tagged 0 stayed where the potentials put them, and those tagged 2 moved as one body. The undoped stacks' and crystalline oxides' values were calculated beforehand in the DFT code, with the same PAW files. A threshold shift is the vacuum step of a blank, which is the same stack with a layer of HfO₂, less this stack's.", "check_against_measurements": "This method missed its check: for six elements, differences between mean shifts were 0.32 V off, where 0.25 was allowed and predicting no change gives 0.44. That supports a large change's direction, and not its size. The other quantities are unchecked. No measured shift was compared for Sn. Measured with Sr alone, in other stacks: the most negative of five caps of unknown dose (Kirsch et al., Applied Physics Letters, 2008), whose shifts were 0.25 to 0.6 V in size (Sivasubramani et al., VLSI Symposium 2007).", "limits": "There is no silicon channel, gate metal or fixed charge, and the layer was put at the interface by hand. The potentials have no explicit long-range electrostatics. PET-MAD's energies favour large dipoles more than r²SCAN's do, so it probably exaggerates differences between layers. The slab's free faces can set its gap. The melt's height is fixed by an assumed volume for each oxide, which the added thickness mostly repeats.", "note": "This is one small glass. Its step scatters from glass to glass by 0.6 to 1.2 V, depending on the layer, so only the mean of many is a prediction. A state's shares are as the DFT code divides it among the atoms, and another division would give other shares.", "zero_of_the_shifts": "The blank only adds HfO₂ to HfO₂, which should shift nothing, yet its vacuum step lies 0.26 ± 0.05 V from that of the stack with no layer, for an unknown cause. So the zero of these shifts is unsure by about that much, and those from the blank were mostly more negative than the measured ones.", "threshold_shift_of_all_cells_V": {"mean": -0.89, "standard_error": 0.088, "cells": 121, "mean_from_the_stack_with_no_layer": -0.623}, "r2SCAN": {"vacuum_step_hafnia_less_silica_eV": 0.204, "slab_gap_eV": 2.358, "highest_filled_state_shares": {"O": 0.93, "Si": 0.0, "Hf": 0.07, "Sr": 0.0, "Sn": 0.0}, "lowest_empty_state_shares": {"O": 0.6, "Si": 0.04, "Hf": 0.02, "Sr": 0.03, "Sn": 0.31}, "threshold_shift_V": -2.034, "largest_force_left_eV_per_angstrom": 0.108, "dopants": {"Sn": {"effective_coordination_number": 4.52, "oxygen_bond_angstrom": 2.02, "share_of_its_oxygens_on_Si": 0.38, "share_of_its_oxygens_on_Hf": 0.5}, "Sr": {"effective_coordination_number": 5.53, "oxygen_bond_angstrom": 2.543, "share_of_its_oxygens_on_Si": 0.59, "share_of_its_oxygens_on_Hf": 0.48}}, "Si_O_Si_bridges": 41, "oxygens_on_one_Si": 14, "O_O_bonds": 0}, "structure_from_the_learned_potentials": {"cell_angstrom": [10.5, 10.5, 29.0], "elements": "O O Si O O Si O O O O Si Si O Si O O Si Si Si O Si O O O Si Si O O O O Si Si O O O O Si O O O O O Si O Si Si O Si O O O O Si O O O O O O O O Si O Si Si Si O O Si O O O O O Hf O O O O O O Hf Hf Hf Hf O Hf Hf O O O O O O O Hf O Hf O O O O O O Hf O Hf Hf O O Hf O Hf O O O O O Hf Hf Hf O O Hf O O O Hf O O O Hf Hf O O Hf O O O O Hf Hf O O O O O Sr O O Sr Sr Sn Sr O O O Sr O Sr Sn O", "tags": "100111001101111001110010100101000110100000010100001100010110011111110101211221212111122111112222212112211222112221221111111122221112212212112222111111111111111111", "positions_angstrom": [[9.556, 5.807, 15.244], [4.109, 6.675, 7.353], [1.584, 4.051, 7.876], [5.684, 10.278, 11.442], [8.534, 3.864, 12.065], [1.252, 4.418, 11.056], [2.352, 7.379, 5.6], [8.678, 5.124, 7.493], [3.947, 1.371, 10.569], [8.857, 3.181, 9.576], [1.629, 8.667, 6.32], [8.906, 5.44, 11.632], [9.13, 8.49, 14.514], [1.817, 9.265, 9.345], [2.959, 8.92, 15.288], [1.655, 8.47, 7.947], [7.398, 9.168, 8.409], [8.946, 9.944, 13.67], [7.256, 10.362, 11.243], [1.778, 0.487, 9.089], [3.836, 0.393, 6.178], [2.869, 3.189, 7.408], [10.306, 0.067, 13.114], [0.127, 3.354, 7.712], [3.837, 5.945, 12.302], [7.943, 5.652, 6.129], [7.91, 9.407, 5.309], [3.436, 9.381, 9.69], [6.96, 10.434, 7.489], [7.928, 1.389, 11.225], [5.672, 6.67, 7.773], [6.789, 10.482, 5.868], [5.194, 10.15, 5.628], [0.842, 9.06, 10.564], [8.257, 0.492, 14.709], [5.534, 3.272, 6.534], [8.718, 6.882, 14.406], [0.074, 8.82, 5.832], [6.182, 8.06, 8.469], [6.534, 6.389, 6.442], [7.602, 4.289, 5.257], [2.514, 9.981, 5.926], [3.943, 3.288, 6.179], [3.474, 0.264, 13.045], [9.007, 8.393, 6.035], [2.862, 7.731, 16.454], [3.984, 0.674, 7.784], [2.973, 6.073, 6.347], [8.116, 2.613, 7.16], [3.692, 1.853, 5.424], [0.812, 3.032, 11.745], [1.71, 4.263, 9.494], [9.042, 3.619, 8.008], [3.614, 4.779, 5.525], [7.008, 1.477, 5.224], [4.971, 5.722, 11.123], [8.846, 6.849, 5.482], [2.457, 5.135, 11.885], [1.882, 6.1, 19.603], [8.65, 8.45, 7.633], [5.913, 5.393, 8.741], [3.443, 0.488, 9.295], [5.54, 1.922, 12.891], [7.851, 2.977, 10.863], [4.581, 0.873, 12.063], [6.196, 5.165, 10.3], [10.414, 5.439, 11.07], [6.397, 3.545, 10.51], [7.038, 2.917, 5.994], [7.798, 9.698, 9.873], [1.665, 5.462, 7.098], [1.832, 6.494, 16.133], [0.457, 6.014, 23.77], [0.74, 3.879, 15.896], [2.413, 4.167, 19.556], [8.098, 7.755, 21.761], [5.377, 0.76, 21.956], [4.073, 9.557, 20.207], [8.142, 2.504, 23.715], [9.643, 7.355, 17.791], [0.452, 2.514, 23.775], [0.19, 5.575, 17.04], [8.556, 7.576, 19.466], [5.318, 6.285, 18.328], [2.497, 8.008, 19.708], [0.45, 9.517, 23.776], [6.85, 4.255, 23.343], [10.33, 0.759, 19.45], [1.466, 9.934, 19.751], [4.944, 2.162, 16.001], [2.408, 8.44, 17.788], [4.309, 7.182, 19.652], [8.098, 4.253, 21.757], [8.142, 9.5, 23.721], [5.377, 4.26, 21.953], [1.6, 7.765, 23.347], [0.127, 0.762, 21.959], [1.391, 2.372, 17.164], [2.848, 7.771, 21.76], [5.499, 10.3, 15.029], [0.682, 4.162, 18.381], [8.098, 0.752, 21.763], [5.377, 7.763, 21.954], [6.785, 3.235, 19.191], [3.552, 0.478, 15.565], [0.125, 7.765, 21.96], [4.262, 2.511, 22.242], [6.848, 7.756, 23.346], [0.068, 0.86, 17.45], [7.676, 5.823, 10.63], [1.598, 0.765, 23.35], [8.147, 5.999, 23.716], [9.513, 2.509, 22.244], [2.075, 1.769, 15.216], [5.701, 2.508, 23.77], [2.893, 9.516, 23.72], [4.482, 5.448, 13.68], [9.483, 2.555, 20.16], [5.096, 2.929, 18.231], [6.912, 0.132, 19.654], [8.442, 4.192, 19.511], [9.337, 9.47, 20.131], [4.373, 7.071, 16.583], [3.151, 0.665, 19.499], [2.848, 4.263, 21.756], [2.898, 6.015, 23.711], [2.895, 2.518, 23.718], [9.515, 6.009, 22.244], [7.061, 8.859, 18.783], [4.411, 4.742, 19.152], [3.956, 2.506, 20.086], [9.511, 9.512, 22.247], [6.846, 0.755, 23.347], [2.966, 0.74, 17.442], [5.704, 6.009, 23.767], [4.265, 6.012, 22.238], [8.299, 0.807, 18.584], [0.127, 4.26, 21.959], [7.156, 6.102, 19.067], [1.518, 2.048, 19.384], [1.602, 4.262, 23.345], [4.26, 9.512, 22.245], [5.7, 9.508, 23.773], [2.848, 0.769, 21.763], [7.923, 9.557, 12.468], [9.441, 5.897, 20.189], [8.797, 6.501, 12.841], [0.062, 0.992, 10.714], [7.225, 6.603, 15.047], [7.679, 3.141, 14.876], [3.382, 4.376, 15.401], [1.834, 8.96, 12.855], [6.4, 1.566, 14.708], [10.371, 2.585, 14.05], [8.791, 4.546, 17.47], [3.082, 3.428, 17.653], [5.371, 0.921, 18.708], [8.829, 9.665, 16.9], [5.748, 4.626, 16.899], [5.18, 7.917, 14.272], [7.498, 4.76, 15.995], [3.569, 7.513, 12.451]]}, "structure_after_r2SCAN": {"cell_angstrom": [10.5, 10.5, 29.0], "elements": "O O Si O O Si O O O O Si Si O Si O O Si Si Si O Si O O O Si Si O O O O Si Si O O O O Si O O O O O Si O Si Si O Si O O O O Si O O O O O O O O Si O Si Si Si O O Si O O O O O Hf O O O O O O Hf Hf Hf Hf O Hf Hf O O O O O O O Hf O Hf O O O O O O Hf O Hf Hf O O Hf O Hf O O O O O Hf Hf Hf O O Hf O O O Hf O O O Hf Hf O O Hf O O O O Hf Hf O O O O O Sr O O Sr Sr Sn Sr O O O Sr O Sr Sn O", "tags": "100111001101111001110010100101000110100000010100001100010110011111110101211221212111122111112222212112211222112221221111111122221112212212112222111111111111111111", "positions_angstrom": [[9.492, 5.8, 15.132], [4.109, 6.675, 7.353], [1.584, 4.051, 7.876], [5.624, 10.327, 11.308], [8.512, 3.88, 12.046], [1.206, 4.417, 11.024], [2.352, 7.379, 5.6], [8.678, 5.124, 7.493], [3.9, 1.443, 10.501], [8.826, 3.186, 9.564], [1.629, 8.667, 6.32], [8.877, 5.451, 11.587], [9.098, 8.507, 14.437], [1.8, 9.272, 9.344], [2.884, 8.932, 15.137], [1.655, 8.47, 7.947], [7.398, 9.168, 8.409], [8.871, 9.95, 13.61], [7.205, 10.379, 11.208], [1.746, 0.485, 9.047], [3.836, 0.393, 6.178], [2.869, 3.189, 7.408], [10.215, 0.068, 13.012], [0.127, 3.354, 7.712], [3.765, 5.978, 12.232], [7.943, 5.652, 6.129], [7.91, 9.407, 5.309], [3.411, 9.412, 9.687], [6.96, 10.434, 7.489], [7.904, 1.394, 11.217], [5.672, 6.67, 7.773], [6.789, 10.482, 5.868], [5.194, 10.15, 5.628], [0.801, 9.059, 10.534], [8.194, 0.51, 14.637], [5.534, 3.272, 6.534], [8.674, 6.905, 14.322], [0.074, 8.82, 5.832], [6.182, 8.06, 8.469], [6.534, 6.389, 6.442], [7.602, 4.289, 5.257], [2.514, 9.981, 5.926], [3.943, 3.288, 6.179], [3.388, 0.27, 12.907], [9.007, 8.393, 6.035], [2.765, 7.733, 16.295], [3.984, 0.674, 7.784], [2.973, 6.073, 6.347], [8.116, 2.613, 7.16], [3.692, 1.853, 5.424], [0.764, 3.026, 11.688], [1.726, 4.272, 9.478], [9.042, 3.619, 8.008], [3.614, 4.779, 5.525], [7.008, 1.477, 5.224], [4.869, 5.683, 11.044], [8.846, 6.849, 5.482], [2.372, 5.153, 11.879], [1.796, 6.117, 19.374], [8.65, 8.45, 7.633], [5.913, 5.393, 8.741], [3.403, 0.512, 9.278], [5.492, 1.926, 12.812], [7.825, 2.984, 10.857], [4.523, 0.9, 11.982], [6.145, 5.143, 10.301], [10.362, 5.418, 10.964], [6.367, 3.529, 10.497], [7.038, 2.917, 5.994], [7.808, 9.713, 9.858], [1.665, 5.462, 7.098], [1.749, 6.499, 15.937], [0.362, 6.022, 23.595], [0.677, 3.898, 15.757], [2.331, 4.18, 19.401], [8.002, 7.764, 21.586], [5.282, 0.768, 21.781], [3.982, 9.559, 20.035], [8.047, 2.512, 23.541], [9.53, 7.357, 17.627], [0.357, 2.522, 23.6], [0.118, 5.596, 16.933], [8.447, 7.582, 19.313], [5.224, 6.296, 18.171], [2.403, 8.026, 19.537], [0.355, 9.525, 23.601], [6.754, 4.263, 23.168], [10.239, 0.772, 19.305], [1.379, 9.946, 19.586], [4.849, 2.177, 15.885], [2.265, 8.445, 17.61], [4.218, 7.216, 19.465], [8.002, 4.261, 21.583], [8.046, 9.508, 23.547], [5.281, 4.268, 21.778], [1.504, 7.774, 23.172], [0.032, 0.77, 21.784], [1.298, 2.386, 17.042], [2.752, 7.779, 21.585], [5.427, 10.321, 14.911], [0.584, 4.148, 18.239], [8.002, 0.76, 21.588], [5.281, 7.771, 21.78], [6.702, 3.263, 19.001], [3.462, 0.502, 15.457], [0.03, 7.773, 21.785], [4.166, 2.519, 22.067], [6.753, 7.764, 23.171], [-0.032, 0.884, 17.305], [7.61, 5.821, 10.631], [1.502, 0.773, 23.175], [8.051, 6.008, 23.541], [9.418, 2.517, 22.07], [1.999, 1.778, 15.071], [5.605, 2.516, 23.595], [2.798, 9.524, 23.546], [4.433, 5.524, 13.607], [9.393, 2.568, 19.993], [5.007, 2.937, 18.084], [6.809, 0.134, 19.513], [8.353, 4.202, 19.372], [9.245, 9.473, 19.943], [4.282, 7.107, 16.437], [3.063, 0.675, 19.358], [2.753, 4.271, 21.582], [2.803, 6.023, 23.536], [2.8, 2.526, 23.544], [9.42, 6.017, 22.069], [6.971, 8.881, 18.606], [4.32, 4.764, 19.0], [3.874, 2.526, 19.917], [9.416, 9.52, 22.073], [6.751, 0.763, 23.172], [2.863, 0.74, 17.304], [5.609, 6.017, 23.592], [4.17, 6.02, 22.064], [8.186, 0.83, 18.45], [0.032, 4.268, 21.784], [7.064, 6.114, 18.91], [1.433, 2.059, 19.236], [1.507, 4.27, 23.17], [4.165, 9.52, 22.071], [5.604, 9.516, 23.599], [2.752, 0.777, 21.589], [7.802, 9.546, 12.448], [9.357, 5.911, 20.016], [8.823, 6.554, 12.752], [0.017, 0.981, 10.688], [7.164, 6.626, 14.902], [7.589, 3.157, 14.768], [3.268, 4.359, 15.241], [1.744, 8.941, 12.842], [6.328, 1.58, 14.635], [10.246, 2.605, 13.996], [8.722, 4.555, 17.319], [2.997, 3.44, 17.496], [5.283, 0.93, 18.555], [8.748, 9.676, 16.816], [5.653, 4.65, 16.724], [5.121, 7.952, 14.169], [7.416, 4.785, 15.876], [3.508, 7.551, 12.311]]}, "run_times": ["melt and quench of 2 cells with the learned potential PET-MAD, 64 runs (162 atoms): 2,131 to 4,715 s each on 4 vCPUs (AMD EPYC, Intel Xeon).", "r²SCAN relaxation, 127 runs (162 atoms): 116 to 2,075 s each on 16 vCPUs (AMD EPYC, Intel Xeon).", "HSE06 single point, 3 runs (162 atoms): 518 to 958 s each on 16 vCPUs (AMD EPYC)."]}